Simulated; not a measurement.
{"formula": "VAsO2Cl", "space_group": "P2_1/m", "property": "effective masses", "method": {"name": "r²SCAN+U without spin–orbit coupling or phonons, as the bare bands' conductivity masses, averaged over each edge's carriers at 300 K", "program": "The DFT code and BoltzTraP2 26.3.1"}, "notes": ["A carrier's mass is the harmonic mean over directions.", "The distance to the next band is the least at one k-point, among the states within 0.1 eV of the edge.", "The moments are held in their order, which a real crystal may have lost at 300 K. Another order, even of nearly the same energy, can halve or double a heavy mass.", "Values are capped at 50 mₑ. A heavier mass is only rough, and the interpolation's noise can make it far too light.", "These masses can depend strongly on the U, and with the same U two codes differed by a quarter in one of our tests. Real carriers in such a crystal may hop as small polarons, which are left out.", "The remaining notes are on the crystal's structure and ground state.", "In our tests on oxides, the gap in r²SCAN with a U missed measured ones by 0.5 eV on average, and was about as often too wide as too narrow.", "r²SCAN+U can choose the wrong magnetic order, or give one to a crystal that really has none."], "caution": "Some of these results are doubtful; see the notes after them.", "structure": {"cell": {"a": 5.912, "b": 3.748, "c": 7.212, "beta": 105.56}, "sites": [["V", "2e", 0.2066, 0.25, 0.4759], ["As", "2e", 0.1486, 0.25, 0.9072], ["O", "2e", 0.9519, 0.25, 0.0718], ["O", "2e", 0.9703, 0.25, 0.6574], ["Cl", "2e", 0.5469, 0.25, 0.3231]], "relaxed_in": "r²SCAN+U (U = 1 eV on V)", "starting_structure": "a calculated one from the Open Quantum Materials Database"}, "values": {"electron_mass_mₑ": 1.6, "electron_masses_by_direction_mₑ": {"at 8° from c": 1.2, "along b": 1.5, "at 8° from the normal to the bc plane": 2.4}, "electron_density_of_states_mass_mₑ": 1.7, "effective_density_of_conduction_states_at_300_K_per_cm3": 5.3e+19, "distance_to_the_next_conduction_band_of_its_spin_eV": 0.13, "hole_mass_mₑ": 10, "hole_masses_by_direction_mₑ": {"along b": 4.4, "at 7° from [101]": 21, "at 19° from [10−1]": "over 50"}, "hole_density_of_states_mass_mₑ": 6.6, "effective_density_of_valence_states_at_300_K_per_cm3": 4.3e+20, "distance_to_the_next_valence_band_of_its_spin_eV": 0.06}, "ground_state": {"method": "r²SCAN+U", "program": "dft", "energy_above_hull_meV_per_atom": 193, "magnetic_order": "antiferromagnetic"}, "notes_on_the_results": {"notes": ["Holes: 4.38 mₑ along b, 21.4 at 7° from [101] and 51 at 19° from [10−1], with a harmonic mean of 10.2. Their density-of-states mass, with all bands and valleys, is 6.63 mₑ. At the edge's own wavevector, the next band of its spin lies 0.28 eV lower. Among the states within 0.1 eV of the edge, that vertical distance falls to about 0.06 eV.", "The magnetic cell is twice as large as the crystal's primitive cell. That folds the bands, so the next band can be the same one, brought from another wavevector."], "on_the_method": {"known_error": "We have no test on magnets or on bands as narrow as its holes', whose masses depend strongly on the functional and the U, and whose real carriers often hop as small polarons."}}, "run_times": {"this_property": ["r²SCAN+U single point with band energies, 5 runs (20 atoms, 120 k-points, spin-polarised): from 23 s (bands at 279 k-points) to 2.0 min (bands at 320 k-points) on 16 vCPUs, summing to 5.1 min.", "BoltzTraP2, band interpolation and Boltzmann transport (20 atoms, 20 bands, 557 irreducible k-points): 7 s on 4 vCPUs (AMD EPYC).", "Together these used 83 vCPU-minutes."]}}